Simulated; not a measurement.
{"formula": "BaBr2", "space_group": "Pnma", "property": "an insulator's quasiparticle gap, as photoemission measures it", "method": {"name": "a repeat of G₀W₀, starting from the crystal as relaxed in r²SCAN+rVV10", "program": "VASP 6.6.1", "settings": {"start": "r²SCAN"}, "as_run": ["G₀W₀ was repeated only on a coarser k-mesh and with the smaller bases, with no estimate of the repeat's own error. The corrections for finer meshes and for the largest basis are our DFT code's in both results, and are unchecked."], "by_quantity": ["band gap, least direct gap: G₀W₀ from r²SCAN"], "the_first_calculation_in_general": "One step of many-body perturbation theory corrects a starting functional's band edges for screened exchange and correlation. Excitons, phonons and spin–orbit coupling, which usually lower absorption edges, are left out. Started from r²SCAN it averaged 0.1 eV above 24 simple solids' measured gaps, and started from HSE06 0.3, scattering by 0.2. From r²SCAN, shallow filled d levels left gaps too narrow, by 1.4 eV in CuCl and 0.5 in ZnO, probably partly because our basis is incomplete. Our DFT code calculates the quasiparticle levels. Our own scripts extrapolate them in plane waves and k-points, interpolate the corrections onto the crystal's denser bands, and for heavy atoms may estimate spin–orbit coupling from its effect in r²SCAN."}, "notes": ["VASP repeated G₀W₀ from r²SCAN on the ground state's structure, with its own PAW files, on 2 k-points. VASP also repeated the runs that extrapolate the basis, up to a cutoff of 165 eV in the screening, on a coarse mesh. The corrections for finer meshes and higher cutoffs are our DFT code's."], "caution": "Some of these results are doubtful; see the notes after them.", "structure": {"cell": {"a": 8.232, "b": 4.932, "c": 9.921}, "sites": [["Ba", "4c", 0.2487, 0.25, 0.1199], ["Br", "4c", 0.0292, 0.25, 0.8294], ["Br", "4c", 0.1438, 0.25, 0.4312]], "relaxed_in": "r²SCAN+rVV10", "starting_structure": "a measured one from the Crystallography Open Database"}, "values": {"band_gap_by_G₀W₀_from_r²SCAN_in_eV": 6.77, "least_direct_gap_by_G₀W₀_from_r²SCAN_in_eV": 6.77, "excess_of_the_least_direct_gap_over_the_band_gap_by_G₀W₀_from_r²SCAN_in_eV": 0}, "notes_on_the_results": {"notes": ["Band gap by G₀W₀: 6.77 eV with VASP's runs in place of those of our DFT code, against 6.77 from our DFT code alone.", "G₀W₀ was repeated only on a coarser k-mesh and with the smaller bases, with no estimate of the repeat's own error. The corrections for finer meshes and for the largest basis are our DFT code's in both results, and are unchecked."]}, "run_times": {"this_calculation": ["VASP, G₀W₀@r²SCAN quasiparticle energies with their ground state, 2 runs (12 atoms, 2 k-points): 11 min (1,104 bands, 105 eV screening cutoff) and 12 min (1,040 bands, 100 eV screening cutoff) on 16 vCPUs (Intel Xeon).", "VASP, G₀W₀@r²SCAN quasiparticle energies with their ground state (12 atoms, 2 k-points, 2,040 bands, 165 eV screening cutoff): 17 min on 60 vCPUs (Intel Xeon).", "Together these used 23 vCPU-hours."]}}